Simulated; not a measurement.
{"formula": "HfTaMnRu", "space_group": "P4mm", "property": "optical response and colour of a metal", "method": {"name": "r²SCAN", "program": "dft", "known_error": "In our tests on 21 metals, its reflectance near 633 nm missed the measured one by 4 percentage points in the median, but by 19 to 28 in copper, TiN and AuAl₂, and in an earlier test by 38 in VN."}, "notes": ["The spectrum is that of independent particles, without local fields or spin–orbit coupling. The free electrons' damping isn't calculated, but taken as 0.1 eV. The transitions between bands are smeared by 0.1 eV, and their lifetimes, which would smooth peaks and dips, are left out.", "A reflectance is a flat surface's at normal incidence, and the colour is that of its mirror reflection in daylight. They and ε are means over polarisations. The film is free-standing and has that mean ε, and the sunlight is AM1.5G. The sphere is far smaller than the wavelength, and a value for a range is a mean over photon energy.", "The lowest plasmon is taken as the first energy at which ε₁ rises through zero with an ε₂ under 2, or under 5 if that zero is sharp. The strongest peak of energy loss can lie far higher. Over 8 eV ε₁ often grazes zero, so the plasmon can be many eV wide, and another zero could have counted. Its energy hasn't been tested against measurement."], "structure": {"cell": {"a": 3.135, "c": 6.318}, "sites": [["Hf", "1a", 0, 0, 0], ["Ta", "1a", 0, 0, 0.4826], ["Mn", "1b", 0.5, 0.5, 0.2547], ["Ru", "1b", 0.5, 0.5, 0.7342]], "relaxed_in": "r²SCAN", "starting_structure": "a calculated one from the Alexandria database"}, "values": {"unscreened_plasma_energy_of_free_electrons_eV": 3.6, "least_unscreened_plasma_energy_over_polarisations_eV": 3.21, "polarisation_of_plasmon_and_onset": "across c", "lowest_plasmon_eV": 15.81, "interband_onset_eV": null, "reflectance_percent": {"450 nm": 57, "550 nm": 54, "633 nm": 54, "650 nm": 54}, "permittivity_at_633_nm": {"ε1": 18, "ε2": 27}, "interband_ε2": {"0.5 eV": 49, "0.75 eV": 18, "1 eV": 17, "1.25 eV": 18, "1.5 eV": 19, "2 eV": 27, "3 eV": 28, "5 eV": 14}, "colour_CIELAB": {"L*": 78, "a*": 1, "b*": -3, "C*": 3}, "sunlight_absorbed_by_an_opaque_piece_percent": 46, "daylight_through_a_10_nm_film_percent": 15, "width_of_hyperbolic_range_eV": 0.0, "absorption_of_a_small_sphere_in_water_um2_per_um3": {"400 to 700 nm": 7.2, "700 to 1350 nm": 3.5}, "mean_interband_ε2_from_800_to_2500_nm": 21}, "ground_state": {"method": "r²SCAN", "program": "dft", "energy_above_hull_meV_per_atom": 91, "magnetic_order": "none"}, "notes_on_the_results": {"notes": ["The free electrons' plasma energy is 3.60 eV (3.8 across c and 3.2 along c). The plasmon is given for light polarised across c, where the crystal conducts best. That polarisation's ε₁ first rises through zero at 0.80 eV, but with an ε₂ of 21 that is too damped to count as a plasmon. The lowest zero that is sharp, or has little loss, is the plasmon at 15.81 eV.", "Up to 8 eV, the mean ε₂ of the transitions between bands has a local peak of 31 at 2.8 eV. For light polarised across c, the ε₂ of the transitions between bands is already over 1 at 0.3 eV, the lowest energy that is looked at, so no onset is given. A clear window, in which it stays under 1 just above the plasmon, is looked for only where the plasmon lies under 5 eV.", "At 633 nm, depending on the polarisation, it reflects 55% across c and 52% along c, a contrast of 3 points.", "Between 0.5 and 5 eV, a small sphere of it in water absorbs with its most prominent peak at 0.83 eV, where its cross-section for each volume is 4.3 μm² per μm³ and ε is 1.0 + 18i for the polarisation that absorbs most. By 5 eV that cross-section has risen further, to 38. The sphere's plasmon needs ε₁ near −3.5 and a small ε₂.", "From 2.96 eV to 3.59 eV, ε₁ is negative for one polarisation and positive for another. But to count as hyperbolic it has to be larger in size than ε₂ in both, and no such range is 0.05 eV wide. Within that stretch it comes nearest at 3.36 eV, where ε is 1.9 + 23i across c and −4.1 + 21i along c."]}, "run_times": {"this_property": ["r²SCAN single point with independent-particle optics (4 atoms, 968 k-points, 484-point k-mesh for the optics, 76 bands, k·p interpolation between the k-points): 39 s on 4 vCPUs (Intel Xeon)."]}}